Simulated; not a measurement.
{"formula": "Mo4SiB", "space_group": "P4/mcc", "property": "plasma frequency and Fermi velocity", "method": {"name": "r²SCAN", "program": "The DFT code and BoltzTraP2 26.3.1", "known_error": "In our tests on 28 metals, its plasma frequencies missed the measured ones by 13% in the median and were mostly too high, most of all in the magnets Fe and FeSn, at 1.7 and 2.6 times the measured."}, "notes": ["BoltzTraP2 interpolated the bands from 2070 irreducible k-points. The sums over the Fermi surface are at 300 K, without spin–orbit coupling. The plasma frequency is Drude's, unscreened. All electrons are taken to have one mean free path λ, which isn't calculated. Correlations that make electrons heavier are left out."], "structure": {"cell": {"a": 5.727, "c": 4.85}, "sites": [["Mo", "8m", 0.1781, 0.3479, 0], ["Si", "2a", 0, 0, 0.25], ["B", "2c", 0.5, 0.5, 0.25]], "relaxed_in": "r²SCAN", "starting_structure": "a calculated one from the Alexandria database"}, "values": {"plasma_frequency_eV": 4.84, "rms_fermi_velocity_1e5_m_per_s": 4.2, "resistivity_times_mean_free_path_1e-16_ohm_m2": 9.43, "lowest_plasma_frequency_eV": 3.92, "highest_plasma_frequency_eV": 6.29, "resistivity_times_mean_free_path_along_best_axis_1e-16_ohm_m2": 5.78, "resistivity_times_mean_free_path_along_worst_axis_1e-16_ohm_m2": 13.8}, "ground_state": {"method": "r²SCAN", "program": "dft", "energy_above_hull_meV_per_atom": 92, "magnetic_order": "none"}, "notes_on_the_results": {"notes": ["The plasma frequency is 3.92 eV in the ab plane and 6.29 along c, with a root mean square of 4.84. On their own k-mesh, these sums have 0.68 states per eV and atom at the Fermi level.", "The resistivity times λ is 13.8 × 10⁻¹⁶ Ω m² in the ab plane and 5.78 along c, with a harmonic mean of 9.43."]}, "run_times": {"this_property": ["r²SCAN single point with band energies (12 atoms, 288 k-points, bands at 58 k-points): 16 s on 4 vCPUs (AMD EPYC).", "r²SCAN single point with band energies, 9 runs (12 atoms, 288 k-points): from 9 s (bands at 135 k-points) to 66 s (bands at 810 k-points) on 16 vCPUs, summing to 3.3 min.", "BoltzTraP2, band interpolation and Boltzmann transport, 5 runs (12 atoms, 7 bands): from 4 s (58 irreducible k-points) to 31 s (2,070 irreducible k-points) on 4 vCPUs (Intel Xeon), summing to 52 s.", "Together these used 57 vCPU-minutes."]}}